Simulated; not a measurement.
{"subject": "Segregation of S to the coincidence interface of Mo(001) with TiN(001)", "series": ["Guests at the coincidence interface of Mo(001) with TiN(001), in which the guest changes", "S at the interfaces of Mo (bcc), in which the other material or the faces that meet changes"], "method": "Plane-wave PAW r²SCAN, at a cutoff of 510 eV, with no spin–orbit coupling, zero-point energy or entropy. The periodic cell has 146 sites and one guest for every 0.79 nm² of the interface, 8.9 Å from its images. Its size is fixed, and its second interface, whose atoms are held, is 15.0 Å away across the Mo. The learned potential PET-MAD proposed forms at the interface from 74 starts. r²SCAN relaxed 8 of those forms, mostly the likeliest to be lowest. The perfect crystal, in a cell of 128 sites, was searched likewise. The starts had the guest both on sites and in holes, and an atom that it replaces goes to the perfect crystal. The interface has more symmetry than the whole cell, so some of the forms that were relaxed may be near copies. Only the lowest of any that match is listed. A guest beside a vacancy wasn't tried, and a large one may lie lower there. Nor was it tried on the sites of the TiN or inside that, where it may lie lower. Relaxations ran to 0.015 eV/Å, looser than the program's default, on 5 k-points with a Gaussian smearing of 0.25 eV. Each energy is a single point on 33 k-points, at a smearing of 0.15 eV, with a search for lower electronic states, extrapolated to no smearing. In those the program solves a few k-points and interpolates to the rest, which isn't its default, and the search's trials take a coarser mesh. The other cells' meshes are about as dense. The other methods are such single points on r²SCAN's lowest structures, scaled to their own volume of Mo: PBEsol (480 eV, lengths × 0.9932) and RPBE (480 eV, lengths × 1.008). Neighbours are an element's atoms up to 1.25 times as far as its nearest. A segregation energy is a form's energy less that of the guest's lowest form in the perfect crystal, so a negative one means that the interface binds it. Whether the guest would dissolve or precipitate isn't tested.", "known_errors": "In our tests on 6 cases at interfaces, twice the area moved the lowest segregation energy by 0.04 eV on average (8% of the mean size, and at most 0.11 eV), and the change in the work of separation by 0.07 eV on average (8% of the mean size, and at most 0.18 eV). Harder searches on other potentials found a form over 0.05 eV lower, in the bulk or at the interface, in none of 20 random cases, and on the faces in 4 of 20. None of those tests had a compound wire or SiO2. ", "lab_check": "Too few measurements could be compared to pass or fail our segregation energies at interfaces. Against the only one, a loosely measured enthalpy at Al's interface with Al₂O₃, r²SCAN bound the guest too weakly, by 57% of the measured size.", "clean_interface": {"method": "r²SCAN", "surface_cells_of_wire_and_partner": [8, 9], "angle_between_their_shortest_lattice_vectors_deg": 45.0, "wire_strain_percent": 0, "partner_principal_strains_percent": [-0.7, -0.7], "wire_thickness_A": 15.0, "partner_thickness_A": 8.7, "wire_atoms_in_a_full_layer": 8, "wire_atoms_added_at_the_interface": 2, "wires_outer_layers": [{"atoms": 10, "spacing_from_the_partners_first_layer_A": 2.23}], "pairs_across_the_interface": {"Mo-N": {"shortest_A": 2.03, "within_2.7_A": {"pairs_per_nm2": 11.3, "mean_A": 2.19}}, "Mo-Ti": {"shortest_A": 2.56, "within_3.77_A": {"pairs_per_nm2": 46.6, "mean_A": 3.04}}}, "work_of_separation_J_m2": 2.38, "parted_face": "The faces keep the interface's own arrangement or number of atoms, so they aren't both perfect.", "work_of_adhesion_against_a_perfect_face_J_m2": 2.26, "work_of_parting_one_layer_within_the_wire_J_m2": 4.89, "found_by": "learned potentials' searches over translations and the number of the wire's atoms, with the lowest forms relaxed in r²SCAN. The orientation and termination were chosen, and the interface was kept sharp."}, "doubts": ["Some of these results are doubtful; see the notes after them."], "in_the_perfect_crystal": [{"form": "in place of Mo", "r²SCAN": {"site_without_the_guest": {"neighbours": "14 Mo at a mean 2.91 Å", "Voronoi_volume_A3": 15.6}, "guest_to_neighbours_A": {"Mo": [2.55, 2.56, 2.58, 2.6, 2.84, 2.85, 2.88, 2.9, 2.96, 3.16, 3.18]}, "guest_Voronoi_volume_A3": 15.5, "largest_move_of_the_host_A": 0.04, "guest_Bader_charge_e": -1.05}}], "at_the_interface": [{"form": "in place of Mo, 1.8 Å from the plane", "r²SCAN": {"site_without_the_guest": {"neighbours": "1 Ti at a mean 2.56 Å, 9 Mo at a mean 2.73 Å and 4 N at a mean 3.54 Å", "Voronoi_volume_A3": 15.3}, "guest_to_neighbours_A": {"Mo": [2.66, 2.66, 2.67, 2.67, 2.83, 2.83, 2.84, 2.86, 2.95], "Ti": [2.66], "N": [3.3, 3.3, 3.31, 3.31]}, "guest_Voronoi_volume_A3": 16.1, "largest_move_of_the_host_A": 0.34, "guest_Bader_charge_e": -1.18, "segregation_energy_eV": -2.79}}, {"form": "in place of Mo, 1.7 Å from the plane", "r²SCAN": {"site_without_the_guest": {"neighbours": "1 N at a mean 2.32 Å, 7 Mo at a mean 2.81 Å and 4 Ti at a mean 3.15 Å", "Voronoi_volume_A3": 16.3}, "guest_off_that_site_A": 0.86, "guest_to_neighbours_A": {"Mo": [2.43, 2.43, 2.53, 2.53, 2.63, 2.63, 2.93], "Ti": [2.79], "N": [3.18, 3.59, 3.6, 3.89]}, "guest_Voronoi_volume_A3": 15.1, "largest_move_of_the_host_A": 0.23, "guest_Bader_charge_e": -1.19, "segregation_energy_eV": -2.76}}, {"form": "interstitial, 1.4 Å from the plane", "r²SCAN": {"nearest_site_of_the_clean_cell_A": 1.58, "guest_to_neighbours_A": {"Mo": [2.33, 2.33, 2.38, 2.38, 2.42, 2.42], "Ti": [2.54], "N": [3.2, 3.39, 3.4, 3.55]}, "guest_Voronoi_volume_A3": 12.8, "largest_move_of_the_host_A": 0.78, "guest_Bader_charge_e": -1.3, "segregation_energy_eV": -2.17}}, {"form": "in place of Mo, 1.3 Å from the plane (the tightest site)", "r²SCAN": {"site_without_the_guest": {"neighbours": "1 N at a mean 2.03 Å and 4 Mo at a mean 2.58 Å", "Voronoi_volume_A3": 15.1}, "guest_off_that_site_A": 0.96, "guest_to_neighbours_A": {"Mo": [2.3, 2.3, 2.31, 2.42], "Ti": [2.68], "N": [2.76, 3.39]}, "guest_Voronoi_volume_A3": 15.2, "largest_move_of_the_host_A": 0.32, "guest_Bader_charge_e": -1.09, "segregation_energy_eV": -2.13}}, {"form": "in place of Mo, 1.9 Å from the plane (the roomiest site)", "r²SCAN": {"site_without_the_guest": {"neighbours": "1 N at a mean 2.35 Å, 9 Mo at a mean 3.00 Å and 4 Ti at a mean 3.19 Å", "Voronoi_volume_A3": 17.7}, "guest_off_that_site_A": 0.6, "guest_to_neighbours_A": {"Mo": [2.4, 2.4, 2.4, 2.4, 2.83], "N": [3.05]}, "guest_Voronoi_volume_A3": 17.8, "largest_move_of_the_host_A": 0.16, "guest_Bader_charge_e": -0.93, "segregation_energy_eV": -1.47}}], "lowest_form": {"segregation_energy_eV": {"r²SCAN": -2.79}, "agreement": "In r²SCAN the interface binds the guest."}, "cohesion": {"method": "The cell is parted between its two materials by 13 Å of vacuum, with a dipole correction, and relaxed. The change in the work of separation is the guest's energy on the faces less that in its lowest form at the interface (Rice and Wang's measure), so a positive one strengthens it and a negative one embrittles it. This is ideal brittle parting, with no plasticity, and it matters only as far as the guest gathers there. r²SCAN relaxed 4 of the potential's forms on the faces. Some places that would also draw an added Mo atom out of the perfect crystal aren't counted for an added guest. The two materials stay joined at the cell's second interface.", "lab_check": "This sort missed its lab check, of the sign of a guest's effect on adhesion. With the guest in the lowest form that counted on either face, r²SCAN (in some cases r²SCAN+rVV10) had the right sign in 12 of 13 cases where it lowers a measured adhesion, and in 6 of 11 where it raises one (3 of 11 before we found values on oxides' faces unsound, and stopped counting them). With the guest kept on the wire's face those were 9 of 13 and 9 of 11. Most of the measurements are loose, and a bare face can be far more reactive than a real one.", "with_the_guest_on_the_face_of_the_wire": {"form": "0.2 Å beneath the outermost plane of the face of Mo, with one Mo site left empty 3.1 Å away", "r²SCAN": {"site_without_the_guest": {"neighbours": "5 Mo at a mean 2.62 Å"}, "guest_off_that_site_A": 3.15, "guest_to_neighbours_A": {"Mo": [2.47, 2.47, 2.53, 2.53, 2.69]}, "largest_move_of_the_host_A": 0.16, "guest_Bader_charge_e": -1.08, "change_in_work_function_eV": 0.07, "segregation_energy_eV": -5.58}}, "with_the_guest_on_the_face_of_the_other_material": {"form": "added, 2.6 Å beyond the outermost plane of the face of TiN", "r²SCAN": {"guest_to_neighbours_A": {"Ti": [2.13]}, "largest_move_of_the_host_A": 0.63, "guest_Bader_charge_e": -0.9, "change_in_work_function_eV": 1.76, "segregation_energy_eV": -2.53}, "change_in_work_of_separation_eV_per_guest": {"r²SCAN": 0.26}}}, "structure": {"about": "The lowest form at the interface, relaxed in r²SCAN, in Å, from the guest outwards. The interface is normal to z.", "cell": [[6.301, 6.301, 0.0], [-6.301, 6.301, 0.0], [-0.391, -0.391, 23.641]], "atoms": "S 0.00 0.00 0.00; Mo 1.60 1.61 -1.38; Mo 1.60 -1.62 -1.37; Ti -0.01 0.00 2.66; Mo -1.63 1.61 -1.37; Mo -1.62 -1.61 -1.37; Mo 2.80 0.00 0.40; Mo -0.01 2.80 0.40; Mo -0.01 -2.81 0.39; Mo -2.83 0.00 0.39; Mo -0.01 0.00 -2.95; N -0.01 -2.11 2.54; N -2.12 0.00 2.53; N 2.10 0.00 2.55; N -0.01 2.11 2.55; Ti 2.04 2.04 2.76; Ti 2.04 -2.05 2.76; Ti -2.06 -2.05 2.74; Ti -2.06 2.05 2.75; Mo 3.11 0.00 -2.96; Mo -0.01 3.12 -2.96; Mo -0.01 -3.12 -2.95; Mo -3.13 0.00 -2.95; Mo 2.22 -4.07 0.77; Mo 4.06 -2.23 0.77; Mo -2.25 -4.07 0.77; Mo -4.09 -2.24 0.77; N -0.01 0.00 4.78; Ti 4.24 0.00 2.73; Mo 1.56 1.57 -4.54; Ti -0.01 4.25 2.73; Mo 1.57 -1.58 -4.54; Ti -0.01 -4.26 2.73; Mo -1.59 1.58 -4.54; Mo -1.59 -1.58 -4.54; Ti -4.27 0.00 2.73; Ti -0.01 -2.09 4.79; Ti -2.10 0.00 4.78; Ti 2.08 0.00 4.81; Ti -0.01 2.09 4.81; Mo 4.82 -1.48 -1.49; Mo 4.82 1.47 -1.49; Mo 1.46 4.83 -1.49; Mo 1.46 -4.83 -1.49; Mo 3.14 3.15 -2.89; Mo 3.14 -3.16 -2.90; N 4.19 -2.10 2.80; N 2.09 -4.20 2.79; N -2.11 -4.20 2.79; N -4.21 -2.10 2.79; N -2.11 -2.10 4.80; N 2.09 -2.10 4.83; N 2.09 2.10 4.83; N -2.11 2.10 4.83; Mo -0.01 0.00 -6.07; Mo 6.29 0.00 0.32; N -0.01 -4.20 4.83; N 4.18 0.00 4.85; N -4.21 0.00 4.83; N -0.01 4.19 4.85; Ti -2.11 -4.21 4.81; Mo 4.70 -1.59 -4.54; Ti 4.19 -2.10 4.83; Ti -4.22 -2.10 4.81; Ti 2.09 -4.20 4.83; Mo 4.70 1.58 -4.56; Mo 1.57 4.72 -4.56; Mo 1.57 -4.72 -4.56; N -0.01 -6.30 2.64; Mo 3.13 0.00 -6.10; Mo -0.01 3.14 -6.10; Mo -0.01 -3.14 -6.10; Mo -3.16 0.00 -6.10; Ti -0.02 -0.01 6.90; Mo 6.29 0.00 -3.03; N 2.09 0.00 6.94; N 0.00 -2.10 6.93; N -2.11 0.01 6.93; N -0.01 2.10 6.94; Mo 3.14 3.15 -6.08; Mo 3.14 -3.16 -6.08; Ti 2.11 2.12 6.95; Ti -2.12 -2.11 6.95; Ti 2.12 -2.10 6.97; Ti -2.11 2.13 6.97; Ti -0.01 -6.30 4.88; Mo 1.56 1.57 -7.70; Mo 1.56 -1.58 -7.71; Mo -1.59 1.57 -7.71; Mo -1.59 -1.58 -7.73; Ti -0.03 -4.18 6.96; Ti -4.19 -0.02 6.96; Ti 4.19 -0.02 7.01; Ti -0.03 4.20 7.01; N 2.09 -4.20 6.94; N -2.11 -4.21 6.97; N -4.22 -2.10 6.97; N 4.19 -2.10 6.99; Mo 6.29 0.00 -6.11; N -0.03 -0.01 9.12; Mo 4.71 -1.58 -7.66; Mo 4.71 1.58 -7.70; Mo 1.57 4.72 -7.70; Mo 1.56 -4.73 -7.71; Ti 2.03 0.05 9.01; Ti 0.04 2.04 9.01; Mo -0.02 -0.01 -9.25; Ti 0.01 -2.09 9.03; Ti -2.10 0.02 9.03; N -0.01 -6.30 6.95; N -2.10 -2.09 8.91; N 2.12 2.13 9.10; N 2.11 -2.12 9.12; N -2.13 2.12 9.12; Mo 3.12 0.01 -9.24; Mo 0.00 3.13 -9.24; Mo -0.01 -3.14 -9.26; Mo -3.15 0.00 -9.26; N -0.02 -4.16 9.11; N -4.18 -0.01 9.11; N 4.18 -0.03 9.23; N -0.04 4.19 9.23; Ti 2.05 -4.24 9.02; Ti 4.20 -2.09 9.12; Mo 3.13 -3.17 -9.25; Mo 3.14 3.16 -9.25; Ti -2.10 -4.25 9.11; Ti -4.26 -2.09 9.11; Ti 0.06 -6.23 8.99; Mo 1.55 1.56 -10.88; Mo 1.54 -1.57 -10.89; Mo -1.58 1.55 -10.89; Mo -1.59 -1.58 -10.94; Mo 6.30 0.01 -9.24; Mo -0.35 -0.33 11.27; Mo 2.98 -0.50 11.32; Mo -0.51 2.99 11.32; Mo 4.71 -1.58 -10.70; Mo -0.36 -3.65 11.26; Mo -3.66 -0.35 11.26; Mo 2.65 2.66 11.26; Mo 4.71 1.60 -10.85; Mo 1.59 4.72 -10.85; Mo 1.56 -4.73 -10.89; Mo 2.91 -3.38 11.27; Mo 5.72 -0.58 11.35"}, "notes_on_the_results": {"doubts": ["In PBEsol and RPBE, at the interface, there's no value. Another form or spin state lies over 0.05 eV below r²SCAN's lowest there, in those methods."]}, "run_times": ["relaxations with the learned potential PET-MAD, which propose the guest's sites, 3 runs (128 to 146 atoms): 98 to 454 s each on 16 vCPUs (AMD EPYC).", "r²SCAN relaxation, 18 runs (128 to 147 atoms): 151 to 1,558 s each on 8 vCPUs (AMD EPYC, AMD EPYC 9755, Intel Xeon).", "r²SCAN single point, with a search for lower electronic states, in the DFT code, 3 runs (128 to 146 atoms): 35 to 78 s each on one H200.", "r²SCAN single point, with a search for lower electronic states, in the DFT code, 11 runs (128 to 147 atoms): 661 to 2,526 s each on 16 vCPUs (AMD EPYC, Intel Xeon).", "PBEsol stresses of the perfect crystal, for its lattice, in the DFT code (1 atoms): 5 s on 16 vCPUs (AMD EPYC).", "PBEsol single point, with a search for lower electronic states, in the DFT code, 6 runs (128 to 147 atoms): 269 to 2,134 s each on 16 vCPUs (AMD EPYC, Intel Xeon).", "RPBE stresses of the perfect crystal, for its lattice, in the DFT code (1 atoms): 4 s on 16 vCPUs (AMD EPYC).", "RPBE single point, with a search for lower electronic states, in the DFT code, 6 runs (128 to 147 atoms): 164 to 1,178 s each on 16 vCPUs (AMD EPYC, Intel Xeon).", "PBEsol single point, with a search for lower electronic states, in the DFT code, 2 runs (146 atoms): 28 to 34 s each on one H100.", "RPBE single point, with a search for lower electronic states, in the DFT code, 2 runs (146 atoms): 24 to 34 s each on one H200.", "r²SCAN relaxation (146 atoms): 21 s on one H200.", "r²SCAN relaxation, 6 runs (146 to 147 atoms): 389 to 1,823 s each on 16 vCPUs (AMD EPYC, Intel Xeon)."]}